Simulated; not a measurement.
{"formula": "Sr2N2Br", "space_group": "C2/c", "property": "Bader charges", "method": {"name": "r²SCAN, with Bader's analysis of the density", "program": "our DFT code", "known_error": "In our tests on over 100 crystals, our DFT code's and VASP's mean charges of an element differed by 0.01 e in the median, and by about 0.3 e at most, in perchlorates, where our DFT code's match a calculation with all the electrons."}, "notes": ["A Bader charge is not an oxidation state: in a salt it's usually smaller, and in an alloy it also counts how the atoms share the space.", "Our own script averages the atoms' charges, and gives any maximum of the density on a bond between two like atoms of a non-metal or metalloid to those atoms.", "The remaining notes are on the crystal's structure and ground state.", "r²SCAN can choose the wrong magnetic order, or give one to a crystal that really has none."], "caution": "The crystal's structure or ground state is in some doubt; see the notes after the results.", "structure": {"cell": {"a": 15.155, "b": 4.166, "c": 6.89, "beta": 102.01}, "sites": [["Sr", "8f", 0.1528, 0.2054, 0.16], ["N", "8f", 0.2234, 0.3592, 0.5272], ["Br", "4e", 0, 0.7311, 0.25]], "relaxed_in": "r²SCAN", "starting_structure": "a calculated one from the Alexandria database"}, "values": {"mean_charges_e": {"Sr": 1.45, "N": -1.03, "Br": -0.86}, "mean_basin_volumes_Å3": {"Sr": 18.6, "N": 15.8, "Br": 37.5}}, "ground_state": {"method": "r²SCAN", "program": "our DFT code", "energy_above_hull_meV_per_atom": 3, "magnetic_order": "antiferromagnetic"}, "notes_on_the_results": {"notes": ["The remaining notes are on the crystal's structure and ground state.", "In its magnetic order, a distortion shifts atoms by up to 0.01 Å, which is averaged out in the structure that is given.", "In r²SCAN, a gap as narrow as this crystal's is often half the real one, or less."]}, "run_times": {"this_property": ["Our DFT code, r²SCAN single point with Bader charges (20 atoms, 280 k-points, spin-polarised): 3.0 min on 16 vCPUs (Intel Xeon)."]}}